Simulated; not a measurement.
{"formula": "Mn3FeN4", "space_group": "I-42m", "property": "plasma frequency and Fermi velocity", "method": {"name": "r²SCAN", "program": "The DFT code and BoltzTraP2 26.3.1", "known_error": "In our tests on 28 metals, its plasma frequencies missed the measured ones by 13% in the median and were mostly too high, most of all in the magnets Fe and FeSn, at 1.7 and 2.6 times the measured."}, "notes": ["BoltzTraP2 interpolated the bands from 528 irreducible k-points. The sums over the Fermi surface are at 300 K, without spin–orbit coupling. The plasma frequency is Drude's, unscreened. All electrons are taken to have one mean free path λ, which isn't calculated. Correlations that make electrons heavier are left out.", "These are the figures of the magnetic order that is given, and can change much with that order.", "The remaining notes are on the crystal's structure and ground state.", "r²SCAN can give a metal moments that are too large, or that the real one lacks, and can choose the wrong order.", "r²SCAN's large moments on Mn made several metals' volumes over 5% too large in our tests."], "structure": {"cell": {"a": 4.427, "c": 8.998}, "sites": [["Mn", "2a", 0, 0, 0], ["Mn", "4d", 0, 0.5, 0.25], ["Fe", "2b", 0, 0, 0.5], ["N", "8i", 0.252, 0.252, 0.377]], "relaxed_in": "r²SCAN", "starting_structure": "a calculated one from the Alexandria database"}, "values": {"plasma_frequency_eV": 1.68, "rms_fermi_velocity_1e5_m_per_s": 2.52, "resistivity_times_mean_free_path_1e-16_ohm_m2": 47.7, "lowest_plasma_frequency_eV": 1.34, "highest_plasma_frequency_eV": 1.83, "resistivity_times_mean_free_path_along_best_axis_1e-16_ohm_m2": 42.6, "resistivity_times_mean_free_path_along_worst_axis_1e-16_ohm_m2": 62.6, "spin_polarisation_of_current_percent": 99}, "ground_state": {"method": "r²SCAN", "program": "dft", "energy_above_hull_meV_per_atom": 69, "magnetic_order": "ferrimagnetic"}, "notes_on_the_results": {"notes": ["The plasma frequency is 1.83 eV in the ab plane and 1.34 along c, with a root mean square of 1.68.", "The resistivity times λ is 42.6 × 10⁻¹⁶ Ω m² in the ab plane and 62.6 along c, with a harmonic mean of 47.7.", "The mean plasma frequency is 1.68 eV for the majority spin and 0.12 eV for the minority spin, which add in squares. In these sums the two spins have 0.18 and 0.00 states per eV and atom. With one relaxation time, the current's spin polarisation is 99%, in favour of the majority spin."]}, "run_times": {"this_property": ["r²SCAN single point with band energies, 5 runs (8 atoms, 972 k-points, spin-polarised): from 14 s (bands at 89 k-points) to 24 s (bands at 528 k-points) on 16 vCPUs (AMD EPYC), summing to 99 s.", "BoltzTraP2, band interpolation and Boltzmann transport, 3 runs (8 atoms, 7 bands): from 6 s (210 irreducible k-points) to 8 s (528 irreducible k-points) on 4 vCPUs (AMD EPYC), summing to 21 s.", "Together these used 28 vCPU-minutes."]}}